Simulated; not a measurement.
{"formula": "In2GaVO6", "space_group": "R3", "property": "magnetic ground state among collinear orders", "method": {"name": "r²SCAN+U (U = 1 eV on V)", "program": "dft", "known_error": "On oxides and halides with a U in our tests, it told rightly whether a magnet has a net moment or is an antiferromagnet in 158 of 184, missed measured ordered moments by 0.3 μB on average, and gave an order to 10 of 11 that really have none. Its competing phases and elements may have used any of our builds. Put on one zero, their energies agreed within 0.13 meV per atom in nine of ten, but about one magnetic run in fifty ended in another state."}, "notes": ["The moments are spins alone, and a site's is that within a sphere whose radius is about 0.4 of its atom's shortest bond.", "In our tests on oxides, the gap in r²SCAN with a U missed measured ones by 0.5 eV on average, and was about as often too wide as too narrow."], "caution": "Some of these results are doubtful; see the notes after them.", "values": {"magnetic_order": "antiferromagnetic", "kind_of_order_is_decided_in_this_method": true, "net_moment_μB_per_formula_unit": 0.0, "site_moments_μB": {"V": [1.54, -1.54]}, "list_of_orders": [{"order": "the ground state's order (spins opposed in 2/3 of the V–V pairs at 5.27 Å and 1/3 at 5.54 Å)", "energy_meV_per_magnetic_atom": -1.3}, {"order": "spins opposed in 2/3 of the V–V pairs at 5.27 Å and 2/3 at 5.54 Å", "energy_meV_per_magnetic_atom": -1.2}, {"order": "parallel spins", "energy_meV_per_magnetic_atom": 0}, {"order": "spins opposed in none of the V–V pairs at 5.27 Å and all at 5.54 Å", "energy_meV_per_magnetic_atom": 0.6}]}, "structure": {"cell": {"a": 5.274, "c": 13.899}, "sites": [["In", "3a", 0, 0, 0], ["In", "3a", 0, 0, 0.4988], ["Ga", "3a", 0, 0, 0.2159], ["V", "3a", 0, 0, 0.7142], ["O", "9b", 0.0523, 0.7046, 0.2823], ["O", "9b", 0.0551, 0.3538, 0.7838]], "relaxed_in": "r²SCAN+U (U = 1 eV on V)", "starting_structure": "a calculated one from the Alexandria database"}, "ground_state": {"method": "r²SCAN+U", "program": "dft", "energy_above_hull_meV_per_atom": 51}, "notes_on_the_results": {"notes": ["By their coarse meshes of k-points, the list's energies can be several meV off.", "Spins are opposed in 2/3 of the V–V pairs at 5.27 Å and in 1/3 at 5.54 Å. The spins form alternating (101) layers, 4.3 Å apart.", "This is the lowest state found from five collinear starts. The list's distances and energies, per V, are from rougher runs with fewer k-points, on the structure relaxed from parallel spins. With the full k-points, and relaxed only where that promised a gain, this state lies 1.3 meV per V below parallel spins. Relaxing this order promised next to no gain, so its structure is the one to which the parallel start relaxed. The list leaves out the state without moments, which lies at +1928.", "The electrons with a U may settle in several states, and this is the lowest that a search found in this cell."]}}